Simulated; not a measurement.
{"formula": "Rb2SiSe4", "space_group": "C2/m", "property": "band gap", "method": {"name": "HSE06, without phonons or spin–orbit coupling, but for the values that name the coupling", "program": "dft", "known_error": "In our tests on 150 semiconductors to which it gave 1 to 4 eV, HSE06 missed the measured gap by 0.3 eV on average, and was up to about 1 eV too narrow in ionic ones."}, "notes": ["Coordinates of k are in the reciprocal axes of the conventional cell."], "structure": {"cell": {"a": 14.696, "b": 7.4, "c": 9.71, "beta": 121.95}, "sites": [["Rb", "4i", 0.0921, 0, 0.354], ["Rb", "4i", 0.3427, 0, 0.2122], ["Si", "4i", 0.3401, 0, 0.7907], ["Se", "4i", 0.1784, 0, 0.7576], ["Se", "4i", 0.3738, 0, 0.5951], ["Se", "8j", 0.0921, 0.2506, 0.0398]], "relaxed_in": "r²SCAN+rVV10", "starting_structure": "a calculated one, made by putting other elements into a structure from the Materials Project or the Crystallography Open Database and relaxing it with the learned potential PET-OMat"}, "values": {"band_gap_eV": 2.67, "gap_type": "indirect", "valence_top_at": "Γ", "conduction_bottom_at": "zone-boundary point k = (1, 0, −0.5)", "least_direct_gap_eV": 2.74, "least_direct_gap_at": "zone-boundary point k = (1, 0, −0.5)", "band_gap_with_spin_orbit_eV": 2.66}, "ground_state": {"method": "r²SCAN+rVV10", "program": "dft", "energy_above_hull_meV_per_atom": 0, "band_gap_eV": 2.05, "magnetic_order": "none"}, "notes_on_the_results": {"notes": ["The gap with spin–orbit coupling is HSE06's, less the 0.01 eV that the coupling takes from the gap in r²SCAN on this structure."]}, "run_times": {"this_property": ["HSE06 single point with band energies (14 atoms, 3×3×3 k-mesh, bands at 7 k-points): 37 s on 16 vCPUs (Intel Xeon).", "r²SCAN single point (14 atoms, 3×3×3 k-mesh): 15 s on 4 vCPUs (Intel Xeon).", "r²SCAN single point (14 atoms, 96 k-points): 6 s on 16 vCPUs (AMD EPYC).", "r²SCAN single point with band energies, 2 runs (14 atoms, 3×3×3 k-mesh): 6 s (bands at 34 k-points) and 8 s (bands at 64 k-points) on 16 vCPUs (AMD EPYC).", "r²SCAN single point with band energies (14 atoms, 3×3×3 k-mesh, bands at 11 k-points): 19 s on 4 vCPUs (Intel Xeon).", "r²SCAN+SOC single point with band energies (14 atoms, 3×3×3 k-mesh, with a search for the band edges over many further k-points): 75 s on 16 vCPUs (Intel Xeon).", "Together these used 37 vCPU-minutes.", "Of these, the runs added for a study of the band edges with spin–orbit coupling (methods run: r²SCAN, r²SCAN+SOC) used 28 vCPU-minutes.", "A calculation may also rest on runs that weren't added for it."]}}